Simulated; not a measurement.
{"what": "The least recoil energy that knocks Cl off a surface, as in sputtering and in the ion step of plasma atomic layer etching", "surface": "Si₀.₅Ge₀.₅(100)-(2×1), with one H on each dimer atom, then modified (added HCl: 3 in the cell, or 2.4 per nm²)", "kick": "It's given to the Cl atom, along the outward normal.", "series": "Other records change the material, its ending, the modifier, its coverage, the kicked atoms or the angle.", "method": "Born–Oppenheimer molecular dynamics in plane-wave PAW DFT, with r²SCAN in VASP, a cutoff of 400 eV and no dipole correction. It has a shifted 2×2 mesh, Gaussian smearing of 0.08 eV, whose free energy it follows, and the PAW files Cl, Ge, H and Si.", "search": "The kicked atoms are given one common velocity, and the rest start still, at 0 K. Velocity Verlet moves them on VASP's forces, with no thermostat and a time step that keeps each move under about 0.1 Å. As bonds stretch, the electrons are solved again from spin-polarised starts, and a lower state is taken. A trial near the threshold then goes back to about where that state became the lower. The energy that it still gains is added to the outward motion of the kicked atoms and their ligands. A trial ends once the leading atom has turned back, or has come clear, with whatever it carries, by 2.5 Å more than the covalent radii's sum and at least 4 Å, or by 0.8 Å less once it's over the whole slab and pulled by under 0.2 eV/Å. One that does neither in 1.6 ps or 700 steps, or that nears the slab's next image, counts as not leaving. One that is clear counts as leaving if it has energy to spare. That is its kinetic energy along the normal, less the binding that remains and the numerical drift of the total energy, of which a hot molecule, or one with atoms that weren't kicked, is charged only its rise's share. The binding comes from the slab and the fragment calculated apart, each neutral and as it stands. Kicks are tried until one that takes it off and one that doesn't lie within 6%. That assumes that a stronger kick never does less, which can fail where the atom runs into others or can take them with it. Where that seemed likely, a weaker kick was tried too.", "limits": "This is one site and one direction, and counts only the first flight. What leaves is taken to be neutral, and the electrons stay in their lowest state that was found. Their total spin is free to change, which a real flight may be too quick for, and would then cost more. There are no vibrations, which would spread the threshold, and no spin–orbit coupling, which would lower it for a heavy open-shell atom. It isn't the ion energy at which sputtering begins, since an ion passes on only part of its energy, and that has to be turned outwards.", "check_against_measurements": "Three thresholds in r²SCAN were checked against electron-beam damage. A threshold's largest part is the energy to free an atom, which was checked by 24 elements' cohesive energies, without zero-point or spin–orbit terms. In r²SCAN those are a mean of 0.36 eV (6%) off, and the differences between elements 0.51 eV (25%), of which 94% have the right sign. The three thresholds meet the marks that were set beforehand, and those differences miss theirs, of 20%. Neither check has a surface of this sort, so it's unchecked.", "slab": "Cl₃Ge₂₈H₂₇Si₂₈, over 122 Å². The slab was cut from the bulk crystal, with 7 atomic layers and an H-capped back. The lowest 2 layers and their H are held. Of the surface before its modification: The alloy is one random arrangement, with each layer half Ge and every dimer Si–Ge, whereas Ge gathers at a real face. The modified layer is the lowest, in r²SCAN+rVV10 in our DFT code, of those that learned potentials proposed after 4,885 trial structures. A plasma leaves a layer that is less ordered, and often thicker. Its lattice is r²SCAN+rVV10's, from our DFT code. Its free atoms were relaxed in r²SCAN in VASP, to a largest force of 0.04 eV/Å.", "threshold_in_r²SCAN": {"eV": 4.09, "between_eV": [3.984, 4.203], "found": "as the middle of those two kicks, to within 2.7%", "the_Cl_leaves_just_above_it_as": "Cl₃Si"}, "the_kicked_atoms": {"about": "In r²SCAN, before the kick. Bonds are judged by distance, up to 1.25 times the covalent radii's sum, but none is counted between a compound's cations, and only one for an H on a non-metal. Bader's charges scatter by about 0.1 e between like atoms, and divide a bond between the host's own atoms unreliably.", "kicked_mass_Da": 35.5, "depth_of_the_Cl_under_the_highest_atom_Å": 0.0, "bonds_to_the_rest_Å": {"Cl–Si": [2.04]}, "Bader_charges_e": {"the_kicked_Cl": -0.74, "mean_of_the_atoms_that_hold_it": {"Si": 2.14}}, "the_slab's_gap_on_these_k_points_eV": 1.84}, "frozen_removal_energy": {"about": "The energy to take the kicked atoms far away with every atom frozen, theirs and the slab's, as single points on the r²SCAN structure. The slab and the free atoms are each neutral, and each the lowest that a few starting spins led to. The other methods start from r²SCAN's electronic states, and only rVV10 has long-range dispersion. Nothing relaxes, so it's more than a desorption energy.", "eV": {"r²SCAN": 4.44, "r²SCAN+rVV10": 4.53, "PBEsol": 4.69, "RPBE": 4.14, "HSE06": 4.43}, "the_methods": "agree that it costs energy", "spread_eV": 0.55, "spread_%_of_r²SCAN's": 12.4, "moments_in_r²SCAN_μB": {"free Cl": 1, "the slab that is left": 1.0}}, "trials_in_r²SCAN": [{"kick_eV": 3.386, "outcome": "the Cl turned back", "after_fs": 144, "steps_calculated": 66, "highest_rise_Å": 2.12, "drift_of_the_total_energy_%_of_the_kick": 0.9}, {"kick_eV": 3.776, "outcome": "the Cl turned back", "after_fs": 187, "steps_calculated": 86, "highest_rise_Å": 2.28, "gained_by_changes_of_spin_state_eV": 0.02, "drift_of_the_total_energy_%_of_the_kick": 1.1}, {"kick_eV": 3.984, "outcome": "the Cl turned back", "after_fs": 347, "steps_calculated": 161, "highest_rise_Å": 2.9, "gained_by_changes_of_spin_state_eV": 0.03, "drift_of_the_total_energy_%_of_the_kick": 0.1}, {"kick_eV": 4.203, "outcome": "Cl₃Si leaves", "after_fs": 287, "steps_calculated": 132, "highest_rise_Å": 3.2, "kinetic_energy_along_the_normal_eV": 0.15, "binding_that_remains_eV": 0.07, "spare_eV": 0.08, "gained_by_changes_of_spin_state_eV": 0.03, "drift_of_the_total_energy_%_of_the_kick": -0.5}, {"kick_eV": 6.177, "outcome": "Cl₃Si leaves", "after_fs": 152, "steps_calculated": 77, "highest_rise_Å": 3.22, "kinetic_energy_along_the_normal_eV": 0.73, "binding_that_remains_eV": 0.06, "spare_eV": 0.65, "gained_by_changes_of_spin_state_eV": 0.03, "drift_of_the_total_energy_%_of_the_kick": 0.7}, {"kick_eV": 6.517, "outcome": "Cl₃Si leaves", "after_fs": 151, "steps_calculated": 81, "highest_rise_Å": 3.43, "kinetic_energy_along_the_normal_eV": 0.77, "binding_that_remains_eV": 0.06, "spare_eV": 0.69, "gained_by_changes_of_spin_state_eV": 0.04, "drift_of_the_total_energy_%_of_the_kick": 0.7}], "the_slowest_flight_that_left": {"about": "In r²SCAN, after the kick of 4.203 eV. The rise, the kinetic energy and the pull are along the normal, for the centre of mass of the kicked atoms with any ligands that hung on them, less any that have broken away. Their moment is that within the PAW spheres, which hold only part of it.", "columns": ["fs", "rise_Å", "kinetic_energy_eV", "the_cell's_potential_energy_eV", "pull_back_eV_per_Å", "moment_μB"], "rows": [[10.71, 0.5, 3.66, 0.49, 1.88, 0.0], [23.46, 1.02, 2.51, 1.26, 2.39, 0.0], [38.86, 1.51, 1.29, 1.88, 2.55, 0.0], [69.66, 2.01, 0.1, 2.43, 1.2, 0.0], [131.26, 2.5, 0.0, 2.92, 0.89, 0.07], [243.46, 3.0, 0.02, 3.1, 0.82, 0.1]], "hardest_pull_eV_per_Å": 2.57, "at_a_rise_of_Å": 1.62, "as_Cl₃Si_comes_clear": {"angle_from_the_normal_deg": 39, "kinetic_energy_of_its_sideways_motion_eV": 0.1, "kinetic_energy_of_its_rotation_and_vibration_eV": 0.68, "kinetic_energy_of_the_slab_eV": 0.18, "largest_move_of_an_atom_of_the_slab_Å": 0.17}}, "least_energy_of_a_particle_that_could_give_the_kick": {"about": "By the kinematics of one elastic head-on collision, from the r²SCAN threshold. They hold only for one direct hit from behind the atom, as by an electron that has crossed a thin foil, and aren't thresholds for a plasma's ions.", "an_ion_eV": {"He": 11.2, "Ne": 4.43, "Ar": 4.11, "Kr": 4.9, "Xe": 6.11}, "an_electron_keV": 62.3}, "tests_of_the_method": {"The frozen removal energy in r²SCAN on a Γ-centred 3×3 mesh": {"eV": 4.44, "difference_eV": 0.0, "difference_%": 0.0}, "The whole search in PBEsol, on the slab relaxed in it at the same lattice": {"eV": 4.62, "difference_eV": 0.53, "difference_%": 12.9, "between_eV": [4.579, 4.831]}, "The whole search in RPBE, on the slab relaxed in it at the same lattice": {"eV": 3.49, "difference_eV": -0.6, "difference_%": -14.7, "between_eV": [3.429, 3.618]}, "The whole search in r²SCAN with half the time step": {"eV": 4.09, "difference_eV": -0.01, "difference_%": -0.2, "between_eV": [3.977, 4.196], "note": "The kicks that were tried don't resolve this difference."}}, "structure": {"about": "In Å, with atoms counted from 0.", "cell": [[11.067, 0.0, 0.0], [0.0, 11.067, 0.0], [0.0, 0.0, 26.4]], "symbols": ["Si", "Si", "Ge", "Si", "Ge", "Si", "Ge", "Ge", "Ge", "Si", "Ge", "Si", "Si", "Si", "Ge", "Ge", "H", "H", "H", "H", "H", "H", "H", "H", "H", "H", "H", "H", "H", "H", "H", "H", "Si", "Ge", "Ge", "Si", "Ge", "Si", "Si", "Ge", "Si", "Ge", "Si", "Ge", "Si", "Ge", "Ge", "Si", "Si", "Si", "Ge", "Si", "Ge", "Ge", "Si", "Si", "Ge", "Si", "Si", "Ge", "Si", "Ge", "Si", "Ge", "H", "H", "H", "H", "H", "Cl", "H", "Ge", "Si", "Ge", "Ge", "Ge", "Si", "Ge", "Si", "H", "H", "Cl", "H", "Cl", "H", "H"], "positions": [[8.3, 5.533, 2.959], [0.0, 8.3, 2.959], [8.3, 0.0, 2.959], [0.0, 2.767, 2.959], [2.767, 5.533, 2.959], [5.533, 8.3, 2.959], [2.767, 0.0, 2.959], [5.533, 2.767, 2.959], [9.683, 4.15, 4.343], [1.383, 6.917, 4.343], [9.683, 9.683, 4.343], [1.383, 1.383, 4.343], [4.15, 4.15, 4.343], [6.917, 6.917, 4.343], [4.15, 9.683, 4.343], [6.917, 1.383, 4.343], [7.483, 4.721, 2.046], [9.133, 6.326, 2.044], [0.831, 9.102, 2.049], [10.237, 7.505, 2.044], [7.467, 10.225, 2.018], [9.121, 0.841, 2.006], [10.257, 1.954, 2.036], [0.807, 3.582, 2.037], [3.584, 6.371, 2.0], [1.93, 4.685, 2.029], [6.342, 9.119, 2.042], [4.724, 7.488, 2.036], [1.928, 10.234, 2.017], [3.598, 0.842, 2.015], [6.372, 3.599, 2.017], [4.704, 1.916, 2.021], [0.038, 5.515, 5.699], [2.72, 8.327, 5.742], [11.09, 0.007, 5.761], [2.747, 2.8, 5.67], [5.575, 5.503, 5.724], [8.257, 8.284, 5.69], [5.543, 11.065, 5.718], [8.289, 2.771, 5.793], [1.376, 4.122, 7.072], [4.192, 6.956, 7.09], [1.391, 9.708, 7.18], [4.148, 1.411, 7.05], [6.928, 4.163, 7.194], [9.631, 6.863, 7.03], [6.903, 9.671, 7.133], [9.689, 1.374, 7.112], [5.505, 8.312, 8.552], [2.798, 11.129, 8.464], [5.528, 2.77, 8.566], [8.286, 5.546, 8.525], [11.005, 8.247, 8.454], [8.367, 11.058, 8.547], [6.9, 6.928, 9.86], [4.044, 9.681, 9.828], [7.008, 1.43, 9.97], [9.75, 9.65, 9.906], [1.354, 1.362, 9.82], [8.327, 8.273, 11.24], [2.656, 2.583, 13.334], [2.227, 8.838, 11.127], [0.494, 10.595, 11.07], [2.191, 3.241, 11.113], [2.632, 8.524, 12.582], [6.191, 0.577, 10.952], [6.197, 4.992, 12.306], [7.89, 3.458, 12.467], [9.19, 7.33, 12.107], [3.667, 0.799, 13.34], [4.87, 10.454, 10.784], [2.771, 5.563, 8.438], [0.003, 2.708, 8.407], [4.118, 4.213, 9.945], [9.778, 4.152, 9.828], [1.36, 6.904, 9.924], [5.449, 5.712, 11.246], [8.559, 2.696, 11.312], [11.567, 5.035, 11.13], [9.565, 1.696, 11.921], [0.162, 10.955, 12.475], [0.94, 2.33, 14.418], [4.538, 6.687, 11.907], [3.81, 3.96, 14.312], [11.164, 5.319, 12.536], [7.474, 9.132, 12.194]], "held_atoms": [0, 1, 2, 3, 4, 5, 6, 7, 8, 9, 10, 11, 12, 13, 14, 15, 16, 17, 18, 19, 20, 21, 22, 23, 24, 25, 26, 27, 28, 29, 30, 31], "kicked_atoms": [81], "direction_of_the_kick": [0, 0, 1], "moves_of_over_0.2_Å_by_the_end_of_the_trial_at_4.203_eV": {"Si 60": [0.5, 0.24, 2.92], "Cl 69": [-1.15, 0.5, 1.68], "Cl 81": [3.72, 0.11, 3.2], "Cl 83": [0.06, 0.01, 0.3]}}, "run_times": ["r²SCAN relaxation in VASP (86 atoms): 585 s on 32 vCPUs (AMD EPYC).", "single point in VASP (r²SCAN), 8 runs (82 to 86 atoms): 98 to 581 s each on 32 vCPUs (AMD EPYC, Intel Xeon).", "single points of a free atom or molecule in VASP, in several spin states (r²SCAN), 5 runs (1 to 4 atoms): 31 to 72 s each on 16 vCPUs (AMD EPYC, Intel Xeon).", "a leg of a r²SCAN trajectory in VASP, 24 runs (86 atoms): 319 to 4,818 s each on 32 vCPUs (AMD EPYC, Intel Xeon).", "PBEsol relaxation in VASP (86 atoms): 256 s on 32 vCPUs (AMD EPYC).", "a leg of a PBEsol trajectory in VASP, 8 runs (86 atoms): 1,329 to 4,611 s each on 32 vCPUs (AMD EPYC, Intel Xeon).", "single point in VASP (PBEsol), 4 runs (82 atoms): 116 to 211 s each on 32 vCPUs (AMD EPYC, Intel Xeon).", "single points of a free atom or molecule in VASP, in several spin states (PBEsol), 4 runs (4 atoms): 25 to 41 s each on 16 vCPUs (AMD EPYC, Intel Xeon).", "RPBE relaxation in VASP (86 atoms): 440 s on 32 vCPUs (Intel Xeon).", "a leg of a RPBE trajectory in VASP, 5 runs (86 atoms): 1,909 to 2,345 s each on 32 vCPUs (AMD EPYC, Intel Xeon).", "single point in VASP (RPBE), 4 runs (82 atoms): 115 to 199 s each on 32 vCPUs (AMD EPYC).", "single points of a free atom or molecule in VASP, in several spin states (RPBE), 4 runs (4 atoms): 30 to 37 s each on 16 vCPUs (AMD EPYC, Intel Xeon).", "single points in VASP (r²SCAN, r²SCAN+rVV10, PBEsol, RPBE), 2 runs (85 to 86 atoms): 285 to 377 s each on 32 vCPUs (AMD EPYC, Intel Xeon).", "single points of a free atom or molecule in VASP, in several spin states (r²SCAN, r²SCAN+rVV10, PBEsol, RPBE) (1 atoms): 41 s on 16 vCPUs (AMD EPYC).", "r²SCAN single point in VASP, with Bader's charges by critic2 (86 atoms): 122 s on 32 vCPUs (AMD EPYC).", "single points in VASP (r²SCAN, HSE06), 2 runs (85 to 86 atoms): 815 to 1,522 s each on 32 vCPUs (AMD EPYC).", "single points of a free atom or molecule in VASP, in several spin states (r²SCAN, HSE06) (1 atoms): 42 s on 16 vCPUs (Intel Xeon)."]}